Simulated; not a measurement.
{"formula": "La2AuGe3", "space_group": "Imm2", "property": "Bader charges", "method": {"name": "r²SCAN, with Bader's analysis of the density", "program": "our DFT code", "known_error": "In our tests on over 100 crystals, our DFT code's and VASP's mean charges of an element differed by 0.01 e in the median, and by about 0.3 e at most, in perchlorates, where our DFT code's match a calculation with all the electrons."}, "notes": ["Sites are numbered by element in the order of the structure's list, and are given only where an element's atoms differ by 0.05 e or more.", "A Bader charge is not an oxidation state: in a salt it's usually smaller, and in an alloy it also counts how the atoms share the space.", "Our own script averages the atoms' charges, and gives any maximum of the density on a bond between two like atoms of a non-metal or metalloid to those atoms.", "Electrons between the atoms, as in an electride, count as an atom's unless the density has a maximum there.", "The values leave out spin–orbit coupling."], "caution": "The crystal's structure or ground state is in some doubt; see the notes after the results.", "values": {"mean_charges_e": {"La": 1.55, "Au": -1.17, "Ge": -0.64}, "charges_of_unlike_sites_e": {"Ge1": -0.65, "Ge2": -0.51, "Ge3": -0.76}, "mean_basin_volumes_Å3": {"La": 23.2, "Au": 27.3, "Ge": 23.3}}, "structure": {"cell": {"a": 4.401, "b": 4.414, "c": 14.771}, "sites": [["La", "2a", 0, 0, 0], ["La", "2b", 0, 0.5, 0.2557], ["Au", "2a", 0, 0, 0.5875], ["Ge", "2a", 0, 0, 0.418], ["Ge", "2b", 0, 0.5, 0.6695], ["Ge", "2b", 0, 0.5, 0.836]], "relaxed_in": "r²SCAN", "starting_structure": "a calculated one, made by putting other elements into a structure from the Materials Project or the Crystallography Open Database and relaxing it with the learned potential PET-OMat"}, "ground_state": {"method": "r²SCAN", "program": "our DFT code", "energy_above_hull_meV_per_atom": 11, "magnetic_order": "none"}, "notes_on_the_results": {"notes": ["The remaining notes are on the crystal's structure and ground state.", "The crystal lies 11 meV per atom above another structure of this formula, one from Alexandria in space group C2/m."]}, "run_times": {"this_property": ["Our DFT code, r²SCAN single point with Bader charges (6 atoms, 720 k-points): 48 s on 4 vCPUs (AMD EPYC)."]}}